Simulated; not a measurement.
{"series": "CdBr₂ on one layer, antiparallel, on a common lattice", "what_changes": "the lower layer", "about": "These values are gathered from the members' own records, and the series may have further members that aren't given here. A pair of members is compared in the methods that have both. The methods disagree on it if two put it in opposite orders, each by more than any stated margin, and it's otherwise too close to tell if one is within that margin. Signs are counted likewise. A percentage is null where the mean size is within the margin. Agreement between methods doesn't show that they're right.", "quantities": [{"quantity": "the size of the change in the potential's step between the two hollow stackings, in mV", "methods_and_checks": ["Plane-wave PAW DFT in VASP, for free-standing layers with static nuclei, each in its method's own structure. Any values in HSE06 or the RPA are instead single points on the r²SCAN+rVV10 structures. Each layer's type of structure is assumed, and it may never have been made in that form. r²SCAN+rVV10's steps are 10% off measured ones in bilayers and 20% in thicker stacks, for BN and dichalcogenides. It puts MoS₂'s above those of WS₂, MoSe₂ and WSe₂, where the one study of all four puts it lowest. Barriers, binding energies and gaps weren't checked against measurements, and the one wall's width that was is 51% too large. "], "members": [{"member": "CdBr₂", "r²SCAN+rVV10": 12.2, "LDA": 9.7, "HSE06-D3(BJ)": 11.6}, {"member": "InSe", "r²SCAN+rVV10": 12.9, "LDA": 18.1, "HSE06-D3(BJ)": 12.0}], "agreement": {"margin": 1.0, "all methods": {"on_each_member's_sign": {"agree": 2, "disagree": 0}, "on_each_pair's_order": {"agree": 0, "disagree": 0, "too_close_to_tell": 1}}, "LDA against r²SCAN+rVV10": {"on_each_member's_sign": {"agree": 2, "disagree": 0}, "on_each_pair's_order": {"agree": 0, "disagree": 0, "too_close_to_tell": 1}, "mean_difference": 1.35, "mean_absolute_difference_as_percent_of_the_mean_size": 30.7, "mean_absolute_difference_in_changes_between_members_as_percent_of_their_mean_size": null}, "HSE06-D3(BJ) against r²SCAN+rVV10": {"on_each_member's_sign": {"agree": 2, "disagree": 0}, "on_each_pair's_order": {"agree": 0, "disagree": 0, "too_close_to_tell": 1}, "mean_difference": -0.75, "mean_absolute_difference_as_percent_of_the_mean_size": 6.0, "mean_absolute_difference_in_changes_between_members_as_percent_of_their_mean_size": null}}}, {"quantity": "the barrier to sliding out of the lower hollow, in meV per cell"}, {"quantity": "the binding energy, in meV/Å²"}, {"quantity": "the spacing in the lower hollow, in Å", "methods_and_checks": ["Plane-wave PAW DFT in VASP, for free-standing layers with static nuclei, each in its method's own structure. Any values in HSE06 or the RPA are instead single points on the r²SCAN+rVV10 structures. Each layer's type of structure is assumed, and it may never have been made in that form. r²SCAN+rVV10's steps are 10% off measured ones in bilayers and 20% in thicker stacks, for BN and dichalcogenides. It puts MoS₂'s above those of WS₂, MoSe₂ and WSe₂, where the one study of all four puts it lowest. Barriers, binding energies and gaps weren't checked against measurements, and the one wall's width that was is 51% too large. "], "members": [{"member": "CdBr₂", "r²SCAN+rVV10": 3.181, "LDA": 3.024}, {"member": "InSe", "r²SCAN+rVV10": 3.189, "LDA": 2.946}], "agreement": {"margin": 0.005, "all methods": {"on_each_member's_sign": {"agree": 2, "disagree": 0}, "on_each_pair's_order": {"agree": 0, "disagree": 1}}, "LDA against r²SCAN+rVV10": {"on_each_member's_sign": {"agree": 2, "disagree": 0}, "on_each_pair's_order": {"agree": 0, "disagree": 1}, "mean_difference": -0.2, "mean_absolute_difference_as_percent_of_the_mean_size": 6.3, "mean_absolute_difference_in_changes_between_members_as_percent_of_their_mean_size": 1075.0}}}, {"quantity": "the gap in the hollow that is lower in r²SCAN+rVV10, in eV", "methods_and_checks": ["Plane-wave PAW DFT in VASP, for free-standing layers with static nuclei, each in its method's own structure. Any values in HSE06 or the RPA are instead single points on the r²SCAN+rVV10 structures. Each layer's type of structure is assumed, and it may never have been made in that form. r²SCAN+rVV10's steps are 10% off measured ones in bilayers and 20% in thicker stacks, for BN and dichalcogenides. It puts MoS₂'s above those of WS₂, MoSe₂ and WSe₂, where the one study of all four puts it lowest. Barriers, binding energies and gaps weren't checked against measurements, and the one wall's width that was is 51% too large. "], "members": [{"member": "CdBr₂", "r²SCAN+rVV10": 3.701, "LDA": 2.987, "HSE06": 4.307}, {"member": "InSe", "r²SCAN+rVV10": 2.002, "LDA": 1.602, "HSE06": 2.375}], "agreement": {"margin": 0.02, "all methods": {"on_each_member's_sign": {"agree": 2, "disagree": 0}, "on_each_pair's_order": {"agree": 1, "disagree": 0}}, "LDA against r²SCAN+rVV10": {"on_each_member's_sign": {"agree": 2, "disagree": 0}, "on_each_pair's_order": {"agree": 1, "disagree": 0}, "mean_difference": -0.557, "mean_absolute_difference_as_percent_of_the_mean_size": 19.5, "mean_absolute_difference_in_changes_between_members_as_percent_of_their_mean_size": 18.5}, "HSE06 against r²SCAN+rVV10": {"on_each_member's_sign": {"agree": 2, "disagree": 0}, "on_each_pair's_order": {"agree": 1, "disagree": 0}, "mean_difference": 0.49, "mean_absolute_difference_as_percent_of_the_mean_size": 17.2, "mean_absolute_difference_in_changes_between_members_as_percent_of_their_mean_size": 13.7}}}]}